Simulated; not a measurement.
{"formula": "Rb3Li2PuBr9", "space_group": "P-3m1", "property": "refractive index and optical absorption", "method": {"name": "r²SCAN+rVV10 by independent particles, moved to HSE06's gap, without excitons, local fields, phonons or spin–orbit coupling", "program": "dft", "known_error": "We have no test on magnets, and in our tests on 54 other crystals with direct gaps over 1.2 eV, it missed the refractive index measured below the gap by 3% on average."}, "notes": ["Spin–orbit coupling, which is left out, splits a partly filled f shell, and may change the gap and this spectrum markedly.", "The onsets share the error of HSE06's gap. We have no test on such magnets, and in our tests on four magnetic dioxides of actinides HSE06 missed the measured gap by 0.3 eV on average.", "The remaining notes are on the crystal's structure and ground state.", "A partly filled 5f shell has several states in r²SCAN, and a calculation can end in one that is up to 0.1 eV per atom above the lowest, with another gap and another ranking of the magnetic orders.", "r²SCAN puts the filled 5f levels of plutonium too high and the empty ones too low, so the real gap may be much wider than r²SCAN's, as it was by 1.5 to 2 eV in our tests of three dioxides.", "r²SCAN+rVV10 can choose the wrong magnetic order, or give one to a crystal that really has none."], "caution": "Some of these results are doubtful; see the notes after them.", "values": {"refractive_index_at_long_wavelengths": 1.86, "electronic_permittivity": 3.45, "refractive_index_at_589_nm": 2.0, "refractive_index_at_589_nm_by_polarisation": {"across c": 1.95, "along c": 2.1}, "birefringence_at_long_wavelengths": 0.054, "birefringence_at_589_nm": 0.158, "abbe_number": null, "onset_of_direct_absorption_at_1_per_μm_eV": 1.86, "onset_above_band_gap_eV": 0.46, "onset_of_direct_absorption_at_10_per_μm_eV": 4.3, "direct_absorption_at_589_nm_per_μm": 2.9, "efficiency_of_an_ideal_solar_cell_0.5_μm_thick_by_direct_absorption_percent": 21.1}, "structure": {"cell": {"a": 7.608, "c": 9.58}, "sites": [["Rb", "1a", 0, 0, 0], ["Rb", "2d", "1/3", "2/3", 0.2875], ["Li", "2d", "1/3", "2/3", 0.882], ["Pu", "1b", 0, 0, 0.5], ["Br", "3e", 0.5, 0, 0], ["Br", "6i", 0.1683, 0.8317, 0.6683]], "relaxed_in": "r²SCAN+rVV10", "starting_structure": "a calculated one from the Alexandria database"}, "ground_state": {"method": "r²SCAN+rVV10", "program": "dft", "energy_above_hull_meV_per_atom": 25, "magnetic_order": "antiferromagnetic"}, "notes_on_the_results": {"notes": ["Every transition is moved up by 0.89 eV, which makes the least direct gap 1.40 eV, as in HSE06. That is also its band gap.", "The transition across r²SCAN+rVV10's least direct gap is forbidden or nearly so: its Kane energy 2|p|²/m is under 0.01 eV. No transition at that point up to 3.0 eV higher has a mean Kane energy of 1 eV.", "Direct absorption that is under 1 per μm, but can still matter in a thick piece, begins at the least direct gap of 1.40 eV.", "Some polarisation reaches 1 per μm at 1.84 eV, and at 2.00 eV all of them do, a spread of 0.16 eV. By axis, it is first reached at 1.97 eV across c and 1.84 eV along c.", "Up to 8 eV, the mean ε₂, smoothed by 0.1 eV, has 5 peaks, of which the lowest in energy and the most prominent are 0.73 at 2.3 eV, 0.79 at 3.3 eV, 1.8 at 5.7 eV and 1.8 at 6.5 eV.", "Light of 589 nm lies above the direct gap, so the index there is the real part of a complex one, which we haven't tested and which can change fast with the wavelength. The mean index doesn't rise from 656 nm to 486, where it is 2.01 and 1.86, so it has no Abbe number.", "Sunlight (AM1.5G) offers 33.1 mA/cm² above the band gap of 1.40 eV, of which a film 500 nm thick on a mirror, with no reflection at its front, absorbs 21.1. With only the radiative loss of a perfect absorber with that gap, a film's efficiency would be 21.1%. That is as uncertain as the absorption near the edge.", "The shift exceeds the gap that it corrects, so the strength of the absorption near the edge is uncertain. Where that absorption is strong, the index is uncertain too, even at long wavelengths. In a magnet one shift for all transitions is crude, and those within an ion's own shell, which colour many such crystals, are missing. With Pu, spin–orbit coupling could lower the edge by anything from almost nothing to about 1.2 eV, and no value from this spectrum is corrected for that. If p, d or f levels of Pu form a band edge, spin–orbit coupling mixes them, which can brighten a weak or forbidden transition, though not one that parity forbids, and can shrink the spread between polarisations. r²SCAN+rVV10 misplaces the f levels of Pu, so the transitions from or to them are unreliable.", "The order of its spins splits polarisations that the given structure makes alike, so the spread of the onsets is unsure, and the birefringence may owe something to that order.", "The remaining notes are on the crystal's structure and ground state.", "The ground state's moments on plutonium are the spins alone, without the orbital moments that spin–orbit coupling brings. The real moments on plutonium, and their order, may be quite different, or they may vanish.", "The spins lie 7.6 Å or more apart and hardly couple, so they would be paramagnetic at all but the lowest temperatures."]}, "run_times": {"this_property": ["HSE06 single point with band energies, 2 runs (30 atoms, 8 k-points, bands at 5 k-points, spin-polarised): 22 to 44 min each on 32 vCPUs (Intel Xeon).", "PBEsol+U single point, 2 runs (30 atoms, 4 k-points, spin-polarised): 53 to 86 s each on 4 vCPUs (Intel Xeon).", "PBEsol+U single point (30 atoms, 4 k-points, spin-polarised): 62 s on 16 vCPUs (Intel Xeon).", "PBEsol+U search for the lowest filling of the orbitals (30 atoms, 4 k-points, spin-polarised, light settings): 7.4 min on 4 vCPUs (Intel Xeon).", "r²SCAN+rVV10 single point with independent-particle optics, 2 runs (30 atoms, 72 k-points, spin-polarised): 82 s (1 k-point for the optics, 72 empty bands) and 53 min (190 empty bands, k·p interpolation between the k-points) on 16 vCPUs (AMD EPYC).", "Together these used 50 vCPU-hours."]}}